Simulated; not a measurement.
{"formula": "RbSbS2", "space_group": "P-1", "property": "point defect", "of": {"defect": "interstitial S"}, "method": {"name": "HSE06 supercell at one k-point, with the atoms held where r²SCAN+rVV10 left them after a search in PBEsol, and corrected for its size", "program": "VASP 6.6.1, with our DFT code for the band gap and the permittivities, and pydefect 0.10.1 for the correction"}, "notes": ["Charges from +2 to −2 were calculated, in a supercell of 48 atoms whose images lie 10.2 Å apart. There, at one mean-value k-point, away from Γ, VASP relaxed 16 defect structures with PBEsol, and then, with r²SCAN+rVV10, the best at each charge that the defect held. A relaxation stops, often at its first step in the second functional, once it is predicted to gain under 4 meV more in the first or 8 meV in the second, and that gain is counted. One that runs out of steps may have up to 50 meV left. The size correction (after Kumagai and Oba) uses a static permittivity of 6 to 46 by axis.", "VASP then ran HSE06 on six of the defect's structures and on the perfect cell, with the atoms held. Those are the states that were stable in r²SCAN or might become so, and the hybrid hasn't tested any other charge. The valence-band top is the perfect cell's highest level, moved by r²SCAN's step from its k-point to the true top, and the gap of 2.7 eV is HSE06's by our DFT code. These values leave out spin–orbit coupling, which hardly changes the ground state's gap.", "Only its likeliest places were calculated, so a lower one may have been missed. Only the nearest neighbours are listed, so longer bonds may be left out.", "The remaining notes are on the crystal's structure and ground state.", "A measured crystal that otherwise matches it is reported with a distortion to a lower symmetry, which the calculated one lacks.", "The gap in r²SCAN+rVV10 is typically 20 to 30% too narrow, by our tests."], "caution": "Some of these results are doubtful; see the notes after them.", "values": {"host_band_gap_eV": 2.69, "stable_charges": [2, 0, -2], "transition_levels": [{"charges": "+2/0", "above_valence_band_eV": 0.67, "below_conduction_band_eV": 2.02}, {"charges": "0/-2", "above_valence_band_eV": 1.81, "below_conduction_band_eV": 0.88}]}, "structure": {"cell": {"a": 6.45, "b": 6.467, "c": 12.095, "alpha": 101.11, "beta": 99.47, "gamma": 103.97}, "sites": [["Rb", "2i", 0.1702, 0.4361, 0.3466], ["Rb", "2i", 0.2118, 0.8907, 0.0778], ["Sb", "2i", 0.2843, 0.9877, 0.5868], ["Sb", "2i", 0.3051, 0.4161, 0.8463], ["S", "2i", 0.2611, 0.0235, 0.8179], ["S", "2i", 0.2915, 0.3754, 0.6239], ["S", "2i", 0.3056, 0.4226, 0.0922], ["S", "2i", 0.3285, 0.983, 0.3665]], "relaxed_in": "r²SCAN+rVV10", "starting_structure": "a calculated one from the Materials Project"}, "ground_state": {"method": "r²SCAN+rVV10", "program": "our DFT code", "energy_above_hull_meV_per_atom": 0, "magnetic_order": "none"}, "notes_on_the_results": {"notes": ["As the Fermi level rises through the gap, the defect's charge goes from +2 to 0, then −2. (+2/0) lies 0.67 eV above the valence-band top and 2.02 eV below the conduction-band bottom. It takes more than one electron at once (negative U), and there the charge +1 lies 0.17 eV higher. (0/−2) lies 1.81 eV above the valence-band top and 0.88 eV below the conduction-band bottom. It takes more than one electron at once (negative U), and there the charge −1 lies 0.59 eV higher.", "Counting from the valence-band top, the study from r²SCAN+rVV10's energies, in the same gap, has (+2/0) at 0.59 eV; (0/−2) at 1.72 eV.", "At a charge of −2, it has 2 Sb at 2.55 to 2.68 Å, 2 S at 2.97 to 3.01 Å and 3 Rb at 3.20 to 3.44 Å, and 3 S atoms have moved 0.7 to 0.9 Å away from it. At a charge of 0, it has 1 S at 2.07 Å, and one S atom has moved 1.0 Å away from it. At a charge of +2, it has 2 S at 2.07 Å, and one S atom has moved 0.8 Å towards it.", "HSE06 often makes so wide a gap too narrow, by a few tenths of an eV or, in the widest, by over 2 eV, so levels may lie further from one edge or both than is given, and one just inside the true gap may be missed.", "The remaining notes are on the crystal's structure and ground state.", "Only estimates put some other structures of this formula higher, so one may still be lower. They rest partly on a stored DFT result in our DFT code's r²SCAN, shifted by a fit to the scale of our DFT code's r²SCAN+rVV10, and partly on a structure that a learned potential relaxed, and DFT didn't."], "on_the_method": {"known_error": "This sort of defect wasn't checked systematically, but donors' levels deeper than 0.1 eV were 0.3 eV from measured ones on average, and anion vacancies' 0.5 eV."}}, "run_times": {"this_property": ["Our DFT code, r²SCAN single point (16 atoms, 24 k-points): 12 s on 4 vCPUs (AMD EPYC).", "Our DFT code, r²SCAN single point (16 atoms, 100 k-points): 13 s on 16 vCPUs (AMD EPYC).", "Our DFT code, r²SCAN single point with band energies, 3 runs (16 atoms, 24 k-points): from 10 s (bands at 15 k-points) to 16 s (bands at 109 k-points) on 16 vCPUs (AMD EPYC), summing to 38 s.", "Our DFT code, HSE06 single point with band energies (16 atoms, 24 k-points, bands at 4 k-points): 2.9 min on 32 vCPUs (Intel Xeon).", "Our DFT code, r²SCAN single point with band energies (16 atoms, 50 k-points, bands at 4 k-points): 7 s on 16 vCPUs (AMD EPYC).", "Our DFT code, r²SCAN DFPT Γ-point phonons, permittivity and Born charges with their ground state (16 atoms, 40 k-points, further k-points of its own for the field's response): 43 s on 16 vCPUs (AMD EPYC).", "Our DFT code, r²SCAN DFPT Γ-point phonons with their ground state (16 atoms, 160 k-points): 4.2 min on 16 vCPUs (Intel Xeon).", "pydefect, finite-size charge corrections, 27 runs: 2 to 4 s each on 4 vCPUs, summing to 69 s.", "Its runs, timed or not, include those on the perfect crystal, and the semilocal search for the defect's structures."]}}